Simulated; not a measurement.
{"formula": "WPd9Cu2", "space_group": "P4/mmm", "property": "Bader charges", "method": {"name": "r²SCAN, with Bader's analysis of the density", "program": "our DFT code", "known_error": "In our tests on over 100 crystals, our DFT code's and VASP's mean charges of an element differed by 0.01 e in the median, and by about 0.3 e at most, in perchlorates, where our DFT code's match a calculation with all the electrons."}, "notes": ["Sites are numbered by element in the order of the structure's list, and are given only where an element's atoms differ by 0.05 e or more.", "A Bader charge is not an oxidation state: in a salt it's usually smaller, and in an alloy it also counts how the atoms share the space.", "Our own script averages the atoms' charges, and gives any maximum of the density on a bond between two like atoms of a non-metal or metalloid to those atoms.", "Electrons between the atoms, as in an electride, count as an atom's unless the density has a maximum there.", "The values leave out spin–orbit coupling."], "structure": {"cell": {"a": 3.877, "c": 11.516}, "sites": [["W", "1a", 0, 0, 0], ["Pd", "1c", 0.5, 0.5, 0], ["Pd", "2e", 0, 0.5, 0.5], ["Pd", "2h", 0.5, 0.5, 0.332], ["Pd", "4i", 0, 0.5, 0.1643], ["Cu", "2g", 0, 0, 0.3387]], "relaxed_in": "r²SCAN", "starting_structure": "a calculated one from the Alexandria database"}, "values": {"mean_charges_e": {"W": 1.19, "Pd": -0.19, "Cu": 0.28}, "charges_of_unlike_sites_e": {"Pd1": -0.31, "Pd2": -0.12, "Pd3": -0.14, "Pd4": -0.23}, "mean_basin_volumes_Å3": {"W": 13.5, "Pd": 15.2, "Cu": 11.5}}, "ground_state": {"method": "r²SCAN", "program": "our DFT code", "energy_above_hull_meV_per_atom": 54, "magnetic_order": "none"}, "run_times": {"this_property": ["Our DFT code, r²SCAN single point with Bader charges (12 atoms, 486 k-points): 45 s on 4 vCPUs (AMD EPYC)."]}}